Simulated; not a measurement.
{"formula": "Y3Ir2", "space_group": "R-3", "property": "electric field gradients and quadrupole couplings", "method": {"name": "r²SCAN", "program": "dft", "known_error": "These runs use's own PAW data, which differ from the ground state's."}, "notes": ["The gradients are for atoms at rest. Vzz is the tensor's principal value of largest size. A coupling is the size of eQVzz/h, for the isotope's tabulated quadrupole moment Q (Stone, IAEA, INDC(NDS)-0833, 2021). A site's number counts its element's sites in the structure's order.", "Spin–orbit coupling is left out, which can move the gradients at and beside Ir. In our tests it moved some heavy elements' by next to nothing, and Bi's in Bi₂Se₃ by over half."], "caution": "Some of these results are doubtful; see the notes after them.", "values": {"sites": {"Y1": {"Vzz_1e21_V_per_m2": 2.62, "asymmetry": 0.0}, "Y2": {"Vzz_1e21_V_per_m2": 5.31, "asymmetry": 0.0}, "Y3": {"Vzz_1e21_V_per_m2": 4.91, "asymmetry": 0.62}, "Ir": {"Vzz_1e21_V_per_m2": -18.1, "asymmetry": 0.84, "Vzz_axis": "towards a neighbouring Ir", "isotope": "191Ir", "quadrupole_coupling_size_MHz": 358, "highest_NQR_line_MHz": 199}}}, "structure": {"cell": {"a": 8.533, "c": 16.721}, "sites": [["Y", "3a", 0, 0, 0], ["Y", "6c", 0, 0, 0.1992], ["Y", "18f", 0.0086, 0.2627, 0.5956], ["Ir", "18f", 0.0176, 0.6204, 0.5682]], "relaxed_in": "r²SCAN", "starting_structure": "a guess, made by putting other elements into another crystal's structure, and relaxing or resizing it with learned potentials"}, "ground_state": {"method": "r²SCAN", "program": "dft", "energy_above_hull_meV_per_atom": 20, "magnetic_order": "none"}, "notes_on_the_results": {"notes": ["By Löwdin's projections in the DFT code, Ir's d orbitals hold 8.24 electrons, and dxy + dx²−y² − (dxz + dyz)/2 − dz² is +0.02, with z along the axis of Vzz. These counts move charge from anions to cations, so they compare only between sites with like neighbours, and to about 0.03 electron. A positive imbalance makes Vzz more positive, but uneven p orbitals, which aren't counted, often outweigh it.", "The gradient at Ir is less sure than the known error says.", "At Y1, Y2 and Y3, a coarser mesh of k-points may change the gradient by up to a quarter, or by 0.04 × 10²¹ V/m² where it is small.", "Where the asymmetry is near 1, Vzz's sign and axis say little."]}, "run_times": {"this_property": ["r²SCAN single point with electric field gradients (15 atoms, 640 k-points): 3.4 min on 4 vCPUs (Intel Xeon).", "r²SCAN single point with electric field gradients on a coarser k-mesh as a check (15 atoms, 324 k-points): 1.9 min on 4 vCPUs (Intel Xeon).", "r²SCAN single point (15 atoms, 324 k-points): 22 s on 16 vCPUs (Intel Xeon).", "Together these used 27 vCPU-minutes."]}}